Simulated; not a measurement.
{"formula": "Ba2SrSb2", "space_group": "P2_1/c", "property": "surface energy and band edges", "of": {"face": "(1 0 0)", "termination": "Ba, with Sb at 0.53 Å beneath it as cut"}, "method": {"name": "r²SCAN+rVV10 on a slab, with HSE06 for the band edges that are marked so", "program": "dft", "known_error": "In our tests on ten faces, ionisation energies were on average 0.4 eV off in HSE06 and 0.8 in r²SCAN, and up to 1.1 and 1.7 too low (MgO), and seven faces' affinities 0.3 and 0.4 eV off on average, and up to 0.9 and 1.2; the surface energy is untested."}, "notes": ["The cut breaks 10.1 Ba–Sb (3.51 to 3.60 Å) bonds per nm², besides 7.6 Ba–Ba (4.36 to 4.46 Å) contacts, for the two new faces together.", "The slab is bare and stoichiometric. A learned potential (PET-OMat) chose its cut and starting positions, from which r²SCAN+rVV10 relaxed it, with its middle held. A reconstruction may have been missed.", "The values leave out spin–orbit coupling.", "The remaining notes are on the crystal's structure and ground state.", "The gap in r²SCAN+rVV10 is typically 20 to 30% too narrow, by our tests."], "caution": "Some of these results are doubtful; see the notes after them.", "structure": {"cell": {"a": 11.081, "b": 8.969, "c": 8.807, "beta": 94.94}, "sites": [["Ba", "4e", 0.0759, 0.2302, 0.0233], ["Ba", "4e", 0.313, 0.6992, 0.976], ["Sr", "4e", 0.3785, 0.1093, 0.8341], ["Sb", "4e", 0.1241, 0.5616, 0.2409], ["Sb", "4e", 0.3712, 0.0634, 0.2027]], "relaxed_in": "r²SCAN+rVV10", "starting_structure": "a calculated one from the Alexandria database", "slab": {"atoms": 40, "thickness_A": 22.1, "surface_cell": {"a": 8.81, "b": 8.97, "gamma": 90.0}}}, "values": {"surface_energy_J_per_m2": 0.59, "ionisation_energy_eV": 3.54, "electron_affinity_eV": 2.06, "ionisation_energy_hse06_eV": 3.69, "electron_affinity_hse06_eV": 1.9, "gap_at_face_eV": 1.48, "tensile_surface_stress_averaged_over_directions_N_per_m": 0.6, "outer_atoms_move_out_from_slab_middle_A": {"Ba": -0.04}}, "ground_state": {"method": "r²SCAN+rVV10", "program": "dft", "energy_above_hull_meV_per_atom": 50, "magnetic_order": "none"}, "notes_on_the_results": {"notes": ["The surface energy isn't converged with thickness: a thinner slab gives 0.64 J/m².", "Another cut of this face gives 0.58 J/m²."]}, "run_times": {"this_property": ["The learned potential PET-OMat, first guess at the structure, which DFT may not use (20 atoms): 8 s on 4 vCPUs (Intel Xeon).", "The learned potential PET-OMat, screening and relaxations of candidate slabs, 4 runs (at most 128 atoms): from 46 s (1 face) to 6.9 min (14 faces) on 16 vCPUs (AMD EPYC), summing to 10 min.", "r²SCAN+rVV10 relaxation in a fixed cell, 7 runs (4 k-points, cell with vacuum): from 10 s (20 atoms, 4 steps) to 1.7 min (40 atoms, 16 steps) on 16 vCPUs, summing to 5.2 min.", "r²SCAN+rVV10 single point, 9 runs: from 10 s (20 atoms, 3×3×3 k-mesh) to 41 s (60 atoms, 6 k-points, cell with vacuum) on 16 vCPUs (AMD EPYC), summing to 2.8 min.", "r²SCAN+rVV10 single point, 4 runs (20 atoms): from 23 s to 27 s (both of those: 4 k-points, cell with vacuum) on 4 vCPUs (AMD EPYC), summing to 97 s.", "r²SCAN+rVV10 single point with band energies, 4 runs: from 10 s (20 atoms, 3×3×3 k-mesh, bands at 1 k-point) to 2.8 min (60 atoms, 6 k-points, bands at 17 k-points, cell with vacuum) on 16 vCPUs (AMD EPYC), summing to 4.7 min.", "r²SCAN+rVV10 single point with band energies (20 atoms, 12 k-points, bands at 1 k-point): 22 s on 4 vCPUs (AMD EPYC).", "HSE06 single point with band energies (20 atoms, 12 k-points, bands at 1 k-point): 27 s on 32 vCPUs (AMD EPYC).", "HSE06 single point, 3 runs (4 k-points, cell with vacuum): from 28 s (20 atoms) to 98 s (40 atoms) on 16 vCPUs (AMD EPYC), summing to 2.8 min.", "Together these used 7.2 vCPU-hours.", "These runs were for 4 cuts of its faces together."]}}